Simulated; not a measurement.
{"formula": "Hf3Zn4Ga2", "space_group": "C2/m", "property": "Bader charges", "method": {"name": "r²SCAN, with Bader's analysis of the density", "program": "our DFT code", "known_error": "In our tests on over 100 crystals, our DFT code's and VASP's mean charges of an element differed by 0.01 e in the median, and by about 0.3 e at most, in perchlorates, where our DFT code's match a calculation with all the electrons."}, "notes": ["A Bader charge is not an oxidation state: in a salt it's usually smaller, and in an alloy it also counts how the atoms share the space.", "Our own script averages the atoms' charges, and gives any maximum of the density on a bond between two like atoms of a non-metal or metalloid to those atoms.", "Electrons between the atoms, as in an electride, count as an atom's unless the density has a maximum there.", "The values leave out spin–orbit coupling."], "values": {"mean_charges_e": {"Hf": 1.33, "Zn": -0.58, "Ga": -0.84}, "mean_basin_volumes_Å3": {"Hf": 15.5, "Zn": 16.2, "Ga": 18.7}}, "structure": {"cell": {"a": 9.718, "b": 4.256, "c": 8.019, "beta": 116.15}, "sites": [["Hf", "2a", 0, 0, 0], ["Hf", "4i", 0.3318, 0, 0.3346], ["Zn", "4i", 0.0497, 0, 0.3854], ["Zn", "4i", 0.2743, 0, 0.944], ["Ga", "4i", 0.3902, 0, 0.7243]], "relaxed_in": "r²SCAN", "starting_structure": "a calculated one from the Alexandria database"}, "ground_state": {"method": "r²SCAN", "program": "our DFT code", "energy_above_hull_meV_per_atom": 1, "magnetic_order": "none"}, "run_times": {"this_property": ["Our DFT code, r²SCAN single point with Bader charges (9 atoms, 576 k-points): 19 s on 16 vCPUs (AMD EPYC)."]}}